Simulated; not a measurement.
{"material": "amorphous Zn₄₄Si₃₀W₂₀In₆ oxide", "nominal_atomic_percent": {"In": 2.2, "O": 63.37, "Si": 10.99, "W": 7.33, "Zn": 16.12}, "how_its_cells_were_made": "The learned potential PET-MAD-S 1.6 cooled 6 melts of about 99 atoms (starting temperature 3100 to 4000 K) at 67 to 88 K/ps, with its pressure corrected to DFT's, to 45% of their starting temperature, and then to 300 K in a few ps. VASP, in r²SCAN+rVV10 without spin, then relaxed each glass's atoms and volume at 0 K. Springs kept the hot anions from pairing. So fast a quench leaves more disorder than a real glass has, and the composition may really crystallise or unmix.", "cell": "Number 3 of 6. One cell's values scatter about the glass's.", "atoms_in_the_cell": {"In": 2, "O": 62, "Si": 11, "W": 7, "Zn": 16}, "structure": {"method": "A learned potential's quench, last relaxed in r²SCAN+rVV10 by our DFT code.", "cubic_cell_side_angstrom": 10.967, "positions_angstrom": {"In": [[9.21, 5.03, 10.28], [2.34, 6.35, 9.2]], "O": [[5.56, 9.95, 10.25], [4.87, 0.84, 2.48], [0.97, 9.8, 3.94], [9.83, 1.24, 0.52], [6.49, 2.17, 9.01], [3.09, 0.0, 8.79], [4.34, 3.0, 7.41], [3.58, 8.0, 8.56], [4.97, 4.83, 9.27], [3.02, 9.22, 10.91], [9.5, 6.4, 8.68], [1.98, 4.45, 9.72], [3.91, 10.17, 4.49], [0.89, 6.23, 7.48], [10.29, 8.36, 6.98], [10.07, 4.16, 3.36], [5.6, 8.03, 5.44], [6.29, 7.21, 7.68], [1.77, 1.85, 7.07], [8.81, 2.05, 4.88], [6.14, 4.53, 6.82], [9.4, 9.28, 4.61], [4.93, 8.76, 1.94], [1.08, 0.07, 1.13], [8.92, 3.13, 9.82], [0.97, 2.32, 10.54], [10.84, 8.4, 1.26], [0.38, 10.82, 9.64], [8.32, 7.22, 5.72], [10.93, 7.14, 4.67], [10.67, 3.18, 6.25], [6.95, 10.02, 3.38], [5.15, 9.84, 7.62], [0.69, 7.9, 9.33], [3.01, 1.79, 4.74], [3.58, 5.58, 7.27], [8.56, 8.44, 10.75], [1.92, 10.02, 6.47], [8.09, 2.38, 2.15], [9.51, 6.16, 0.95], [7.36, 0.29, 0.74], [2.73, 7.61, 5.45], [10.24, 0.61, 6.74], [4.99, 6.85, 0.1], [0.53, 1.76, 4.15], [5.62, 4.25, 0.68], [2.49, 8.14, 2.82], [9.26, 10.92, 2.64], [7.24, 5.75, 10.16], [8.57, 0.53, 9.09], [7.5, 10.21, 6.16], [2.49, 3.65, 1.37], [1.85, 4.3, 5.09], [7.51, 4.6, 4.3], [3.53, 2.36, 10.28], [2.42, 6.78, 0.4], [4.17, 6.08, 2.59], [8.32, 2.42, 7.32], [5.91, 1.45, 5.28], [7.79, 9.05, 8.33], [4.94, 3.38, 3.56], [8.59, 8.22, 2.42]], "Si": [[8.11, 2.06, 8.97], [9.56, 2.01, 6.35], [5.71, 5.5, 10.59], [9.34, 7.76, 1.03], [8.61, 0.95, 1.48], [8.48, 9.57, 3.31], [9.72, 7.92, 5.45], [10.78, 7.25, 8.14], [0.35, 0.89, 10.91], [2.26, 3.29, 10.81], [4.74, 4.55, 7.67]], "W": [[2.4, 9.33, 4.93], [6.48, 8.94, 6.87], [4.68, 1.71, 4.02], [1.38, 2.63, 5.45], [8.59, 3.39, 3.64], [3.65, 7.41, 1.55], [3.99, 9.58, 9.44]], "Zn": [[9.04, 10.31, 7.52], [4.14, 4.24, 2.0], [7.14, 5.84, 6.0], [5.42, 8.96, 3.8], [1.41, 6.09, 5.65], [0.97, 9.18, 10.82], [0.41, 0.33, 2.86], [6.22, 2.45, 6.92], [0.55, 7.93, 2.96], [3.16, 1.95, 8.44], [5.36, 2.82, 10.35], [5.79, 10.41, 1.47], [7.75, 7.32, 9.18], [4.25, 7.28, 6.76], [0.97, 0.13, 7.82], [7.66, 10.08, 10.12]]}}, "density": {"method": "The volume that VASP's r²SCAN+rVV10 gave after the learned potential's quench.", "known_error": "It was 4% from the measured density (root mean square) in 45 oxide glasses and dense films.", "g_per_cm3": 4.86}, "thermal_conductivity": {"method": "Calculated by the harmonic theory of Allen and Feldman, in r²SCAN+rVV10 without spin, by our plane-wave PAW DFT code. That relaxed the cell's atoms again at its volume, to 0.003 eV/Å, and found its force constants by perturbation theory, at 500 eV and Γ. They were interpolated to 4×4×4 wavevectors, with the long-ranged forces of the Born charges. A mode's diffusivity sums its couplings to the others by the heat flux, and we gave that sum's delta function a Gaussian's standard deviation of 1.2 meV, which is four spacings of the lower half of the modes. The modes have Bose–Einstein statistics, and the structure is frozen at every temperature. Anharmonicity, the long free paths of sound waves, any electrons' heat and a film's interfaces are left out.", "known_error": "It usually reads low, and it failed its check on films. For about 55 bulk oxide glasses at room temperature, it gave a median 0.8 of the measured value, and 0.65 to 1.1 for eight in ten. About a quarter of those were measured as diffusivities, which we multiplied by our own heat capacities. For 19 oxide and nitride films the median was 0.8 too, but that range was 0.5 to 1.6, and it predicted the changes between one laboratory's films no better than assuming none. In–Zn and In–Ga–Zn oxides read 0.45 to 0.75, and no oxide of Hf or Zr could be checked. Other temperatures are nearly unchecked, and the cold values can be much lower still, as Si₃N₄'s was at 100 K.", "at_300_k_w_per_m_k": 0.581, "along_x_y_and_z_at_300_k_w_per_m_k": [0.583, 0.536, 0.623], "by_temperature_w_per_m_k": {"100 K": 0.359, "150 K": 0.452, "200 K": 0.51, "250 K": 0.551, "300 K": 0.581, "400 K": 0.621, "500 K": 0.646, "600 K": 0.662}}, "dielectric_response": {"method": "Perturbation theory in r²SCAN+rVV10 by our DFT code, on a shifted 2×2×2 mesh, with the ions' part from the harmonic modes at Γ. One soft mode can dominate that part in a cell.", "known_error": "These weren't themselves checked against measurements. In 356 oxide cells both constants were a median 2% above those of a method in VASP, whose static constant erred by about 25% against measured oxides. That one was 1.6 to 1.8 times too high for five of nine films with much La or Zr, and only 0.4 to 0.6 of the four highest measured constants, those of Nb₂O₅, SrTa₂O₆, LaLuO₃ and a bismuth borate.", "electronic_dielectric_constant": 3.19, "static_dielectric_constant": 9.24, "mean_born_charges_e": {"In": 3.2, "O": -1.8, "Si": 3.3, "W": 4.74, "Zn": 2.22}}, "run_times": ["r²SCAN+rVV10 relaxation, perturbation theory with a field and Allen–Feldman sums in our DFT code (98 atoms): 608 s on 16 vCPUs (AMD EPYC)."]}